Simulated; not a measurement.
{"formula": "Sm2Mn12P7", "space_group": "P-6", "property": "Bader charges", "method": {"name": "r²SCAN, with Bader's analysis of the density", "program": "our DFT code", "known_error": "In our tests on ten compounds of lanthanides with 4f in the core, our DFT code's charge on the lanthanide was 0.03 to 0.08 e higher than VASP's, and no other element's differed by more."}, "notes": ["Sites are numbered by element in the order of the structure's list, and are given only where an element's atoms differ by 0.05 e or more.", "A Bader charge is not an oxidation state: in a salt it's usually smaller, and in an alloy it also counts how the atoms share the space.", "Our own script averages the atoms' charges, and gives any maximum of the density on a bond between two like atoms of a non-metal or metalloid to those atoms.", "Electrons between the atoms, as in an electride, count as an atom's unless the density has a maximum there.", "The remaining notes are on the crystal's structure and ground state.", "Sm is calculated as trivalent, with its 4f electrons held in the core, so their moment and levels are left out. Its PAW file is pslibrary's, regenerated with an added f projector that was set by agreement with VASP.", "r²SCAN can give a metal moments that are too large, or that the real one lacks, and can choose the wrong order.", "r²SCAN's large moments on Mn made several metals' volumes over 5% too large in our tests."], "caution": "The crystal's structure or ground state is in some doubt; see the notes after the results.", "values": {"mean_charges_e": {"Sm": 1.5, "Mn": 0.6, "P": -1.45}, "charges_of_unlike_sites_e": {"Mn1": 0.55, "Mn2": 0.52, "Mn3": 0.48, "Mn4": 0.84, "P1": -1.31, "P2": -1.47, "P3": -1.48}, "mean_basin_volumes_Å3": {"Sm": 16.9, "Mn": 11.6, "P": 18.6}}, "structure": {"cell": {"a": 9.708, "c": 3.717}, "sites": [["Sm", "1a", 0, 0, 0], ["Sm", "1d", "1/3", "2/3", 0.5], ["Mn", "3j", 0.0978, 0.3821, 0], ["Mn", "3j", 0.3929, 0.217, 0], ["Mn", "3k", 0.05, 0.7635, 0.5], ["Mn", "3k", 0.5377, 0.106, 0.5], ["P", "1e", "2/3", "1/3", 0], ["P", "3j", 0.0805, 0.6213, 0], ["P", "3k", 0.2518, 0.0447, 0.5]], "relaxed_in": "r²SCAN", "starting_structure": "a calculated one from the Materials Project"}, "ground_state": {"method": "r²SCAN", "program": "our DFT code", "energy_above_hull_meV_per_atom": 0, "magnetic_order_without_4f_moments": "antiferromagnetic"}, "notes_on_the_results": {"notes": ["The remaining notes are on the crystal's structure and ground state.", "A non-collinear magnetic order, of which none was calculated, is likely to be lower.", "In its magnetic order, a distortion strains the crystal by up to 0.2% and shifts atoms by up to 0.04 Å, which is averaged out in the structure that is given."]}, "run_times": {"this_property": ["Our DFT code, r²SCAN single point with Bader charges (42 atoms, 160 k-points, spin-polarised): 13 min on 16 vCPUs (AMD EPYC)."]}}